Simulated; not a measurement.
{"formula": "RuSi4P4", "space_group": "P1", "property": "phonon spectrum", "method": {"name": "harmonic phonons by finite displacements in r²SCAN", "program": "The DFT code for the forces and phonopy 4.13 for the dynamical matrices, with our own scripts for the force constants, their interpolation and the sums", "known_error": "In our tests of r²SCAN on insulators without moments, the highest optical frequency at Γ, without any longitudinal shift, was typically 1.3% from the measured one (91 crystals) and the entropy at 298 K 1.2% (62), with nine in ten within about 6 and 4%, but one soft polar mode was 30% too low. Those tests had phonopy's usual interpolation, and not this one, which hasn't been tested against measurement. It's least sure for the softest sound waves, which it can make too stiff or too soft, and so for the displacements, above all in layers, chains or molecules."}, "notes": ["The force constants are from frozen waves at 8 distinct wavevectors, on a superlattice that is at least 9 Å across.", "The LO–TO splitting is from Born charges and ε∞ found by perturbation theory with r²SCAN.", "The optical frequencies at Γ are without the shift of the longitudinal modes.", "On a superlattice under 10 Å across the displacements may be off by 5% or more, since it has few of the long waves on which they rest.", "The sums over the modes are given whether or not the crystal survives to each temperature, and leave out anharmonicity and thermal expansion.", "An instability between the calculated wavevectors could be missed, as could a weak one to a uniform strain.", "The Debye temperature is that of a Debye spectrum with the same mean frequency, and can lie far from the usual one, which rests on the sound waves.", "Wavevectors q are in the reciprocal axes of the conventional cell.", "The remaining notes are on the crystal's structure and ground state.", "The gap in r²SCAN is typically 20 to 30% too narrow, by our tests."], "structure": {"cell": {"a": 4.952, "b": 5.652, "c": 6.181, "alpha": 85.5, "beta": 68.24, "gamma": 70.65}, "sites": [["Ru", "1a", 0, 0, 0], ["Si", "1a", 0.2375, 0.3455, 0.4333], ["Si", "1a", 0.3599, 0.5967, 0.8812], ["Si", "1a", 0.6713, 0.777, 0.2267], ["Si", "1a", 0.845, 0.974, 0.6902], ["P", "1a", 0.1609, 0.0181, 0.3199], ["P", "1a", 0.3425, 0.2297, 0.7592], ["P", "1a", 0.6209, 0.4132, 0.1237], ["P", "1a", 0.7677, 0.6447, 0.5643]], "relaxed_in": "r²SCAN", "starting_structure": "a calculated one from the Materials Project"}, "values": {"has_imaginary_modes": false, "highest_frequency_cm-1": 534, "optical_frequencies_at_gamma_cm-1": [202, 211, 224, 228, 230, 247, 256, 267, 289, 297, 308, 357, 383, 409, 412, 427, 434, 440, 454, 465, 483, 491, 510, 523], "highest_longitudinal_frequency_at_gamma_cm-1": 534, "frequencies_at_zone_boundary_cm-1": {"q = (0, 0, 1/2)": [118, 135, 138, 158, 181, 210, 213, 223, 227, 264, 276, 289, 298, 308, 357, 391, 406, 427, 427, 437, 444, 459, 476, 484, 491, 511, 523], "q = (0, 1/2, 0)": [121, 135, 148, 170, 183, 197, 213, 225, 238, 250, 281, 286, 298, 311, 365, 392, 412, 418, 426, 434, 456, 457, 463, 479, 496, 512, 523], "q = (1/2, 1/2, 0)": [130, 147, 155, 161, 184, 188, 208, 214, 225, 257, 273, 300, 307, 327, 362, 379, 413, 429, 434, 442, 446, 450, 482, 485, 494, 504, 516], "q = (1/2, 0, 0)": [135, 149, 157, 162, 169, 197, 197, 224, 243, 257, 276, 291, 303, 310, 349, 382, 424, 427, 431, 444, 445, 461, 467, 484, 488, 506, 526], "q = (1/2, 1/2, 1/2)": [139, 142, 154, 169, 185, 198, 205, 221, 236, 248, 264, 287, 305, 335, 365, 384, 420, 427, 433, 439, 452, 457, 466, 479, 488, 507, 517], "q = (1/2, 0, 1/2)": [145, 154, 166, 173, 185, 194, 209, 217, 229, 242, 264, 293, 299, 316, 369, 382, 413, 425, 433, 441, 451, 460, 466, 481, 490, 508, 517], "q = (0, 1/2, 1/2)": [155, 161, 170, 177, 182, 189, 205, 220, 230, 240, 259, 285, 308, 323, 357, 386, 416, 427, 434, 446, 452, 455, 464, 478, 491, 507, 521]}, "dispersion_cm-1": {"(ζ, 0, 0)": {"ζ = 0": [0, 0, 0, 204, 212, 225, 228, 233, 248, 257, 275, 290, 298, 312, 357, 385, 410, 413, 428, 435, 441, 456, 465, 484, 499, 515, 524], "ζ = 1/4*": [88, 101, 141, 175, 186, 206, 208, 217, 250, 260, 279, 296, 299, 309, 359, 386, 414, 421, 432, 437, 442, 461, 467, 483, 492, 510, 524], "ζ = 1/2": [135, 149, 157, 162, 169, 197, 197, 224, 243, 257, 276, 291, 303, 310, 349, 382, 424, 427, 431, 444, 445, 461, 467, 484, 488, 506, 526]}, "(0, ζ, 0)": {"ζ = 0": [0, 0, 0, 204, 214, 225, 228, 230, 248, 256, 268, 292, 297, 310, 357, 384, 409, 412, 429, 435, 440, 455, 465, 485, 497, 511, 530], "ζ = 1/4*": [73, 82, 123, 184, 199, 204, 222, 230, 243, 254, 278, 289, 301, 307, 362, 391, 411, 416, 428, 436, 446, 455, 466, 480, 496, 510, 527], "ζ = 1/2": [121, 135, 148, 170, 183, 197, 213, 225, 238, 250, 281, 286, 298, 311, 365, 392, 412, 418, 426, 434, 456, 457, 463, 479, 496, 512, 523]}, "(0, 0, ζ)": {"ζ = 0": [0, 0, 0, 203, 213, 225, 229, 230, 252, 256, 269, 291, 299, 310, 357, 384, 411, 412, 427, 436, 441, 459, 466, 483, 491, 514, 529], "ζ = 1/4*": [69, 80, 113, 177, 196, 205, 221, 236, 251, 259, 274, 291, 300, 307, 356, 388, 405, 422, 428, 438, 441, 459, 470, 484, 491, 513, 526], "ζ = 1/2": [118, 135, 138, 158, 181, 210, 213, 223, 227, 264, 276, 289, 298, 308, 357, 391, 406, 427, 427, 437, 444, 459, 476, 484, 491, 511, 523]}}, "density_of_states": {"bin_width_cm-1": 40, "percent_of_modes": [0, 1, 2, 7, 11, 11, 8, 10, 4, 5, 13, 14, 12, 2]}, "mean_frequency_cm-1": 329, "mean_frequency_by_element_cm-1": {"Ru": 210, "Si": 350, "P": 339}, "debye_temperature_of_the_mean_frequency_K": 632, "widest_gap_cm-1": 9, "branch_groups": [{"branches": 14, "range_cm-1": [0, 339], "kinetic_energy_percent": {"P": 42, "Si": 37, "Ru": 20}}, {"branches": 1, "range_cm-1": [348, 369], "kinetic_energy_percent": {"P": 63, "Si": 34}}, {"branches": 12, "range_cm-1": [377, 534], "kinetic_energy_percent": {"Si": 54, "P": 45}}], "zero_point_energy_meV_per_atom": 61.2, "vibrational_free_energy_meV_per_atom": {"50 K": 61, "100 K": 60, "200 K": 53, "298 K": 38, "600 K": -46, "1000 K": -214}, "vibrational_entropy_J_per_K_mol_atoms": {"50 K": 0.5, "100 K": 3.3, "200 K": 11.2, "298 K": 18.4, "600 K": 33.8, "1000 K": 46.1}, "isochoric_heat_capacity_J_per_K_mol_atoms": {"50 K": 1.6, "100 K": 7.1, "200 K": 15.9, "298 K": 20.0, "600 K": 23.5, "1000 K": 24.4}, "isochoric_specific_heat_at_298_K_J_per_g_K": 0.533, "mean_on_site_force_constant_N_per_m": {"Ru": 300, "Si": 229, "P": 236}, "rms_displacement_along_one_axis_at_298_K_Å": {"Ru": 0.052, "Si": 0.067, "P": 0.064}, "rms_displacement_along_one_axis_at_0_K_Å": {"Ru": 0.03, "Si": 0.046, "P": 0.044}, "rms_displacement_by_axis_at_298_K_Å": {"Ru": {"a": 0.052, "b": 0.054, "c": 0.051}, "Si": {"a": 0.067, "b": 0.066, "c": 0.067}, "P": {"a": 0.065, "b": 0.064, "c": 0.064}}}, "ground_state": {"method": "r²SCAN", "program": "dft", "energy_above_hull_meV_per_atom": 0, "magnetic_order": "none"}, "notes_on_the_results": {"notes": ["For the interpolation, each force constant, apart from the dipoles' part, which is summed by Ewald's method, is shared among its pair's periodic images, with weights that fall as the seventh power of their distance, and the shares are then adjusted to meet Born and Huang's conditions of rotational invariance and zero stress. That leaves the modes at the superlattice's own wavevectors as they were calculated.", "The zone's boundary is listed only where a wave doubles the cell. The softest mode there has 53% of its kinetic energy on Ru, 24% on Si and 23% on P. Ru moves furthest.", "The dispersion's lines are in the reciprocal axes of the conventional cell, and run from Γ up to the wave that doubles the primitive cell. A point with * is interpolated, which is least sure for the lowest branches, and can make a real mode imaginary, or an imaginary one real. At ζ = 0 the longitudinal modes have their shift for that direction. On a superlattice under 10 Å across, a low mode with * can be off by half or more, as one was in our test of HfVGe."]}, "run_times": {"this_property": ["r²SCAN single point, 55 runs (9 atoms, 192 k-points): 14 to 23 s each on 4 vCPUs (AMD EPYC), summing to 17 min.", "r²SCAN single point, 189 runs (18 atoms, 96 k-points): 10 to 22 s each on 16 vCPUs, summing to 44 min.", "r²SCAN DFPT permittivity and Born charges with their ground state (9 atoms, 120 k-points, further k-points of its own for the field's response): 33 s on 16 vCPUs (AMD EPYC).", "phonopy, phonon spectrum and thermal properties from given force constants (9 atoms): 4 s on 4 vCPUs (AMD EPYC).", "phonopy, phonon spectrum and thermal properties from given force constants (9 atoms): 25 s on 1 vCPU (Intel Xeon).", "phonopy, phonon density of states from given force constants (9 atoms): 9 s on 1 vCPU (Intel Xeon).", "phonopy, phonon dispersion from given force constants (9 atoms): 1 s on 1 vCPU (Intel Xeon).", "Together these used 13 vCPU-hours."]}}